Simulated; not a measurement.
{"material": "amorphous Ge₃₆As₃₀Se₃₄", "family": "selector and phase-change alloys", "design": {"base": "Se", "second": "Ge", "second_percent": 36, "third": "As", "third_percent": 30, "fourth": null, "fourth_percent": 0}, "nominal_atomic_percent": {"As": 30.0, "Ge": 36.0, "Se": 34.0}, "method": "One cell of this glass, which learned potentials quenched from the melt and DFT then relaxed. One cell's values scatter about the glass's. The melts were cooled under a load, which was chosen to bring six trial glasses near their measured densities. So fast a quench leaves more disorder than a real glass has, and the composition may really crystallise or unmix. VASP then calculated the cells in r²SCAN+rVV10 at one k-point, without spin. A cell counts as relaxed if no force is over 0.15 eV/Å. A learned potential proposes how the ions follow a strain or a field, and directions in which it slides are pinned. That can leave one cell's modulus a fifth too high. The moduli are Voigt's averages, an upper bound. Neighbours are counted within 0.4 Å of the sum of their covalent radii but not across four-membered rings, and their means are over the atoms. The mean bond length averages each kind of bond's median. The formation energy is from the elements' crystals and molecules, whose runs had their own cutoff and k-meshes, with no correction. The electrons' responses are plain r²SCAN's. The spectrum is of independent electrons on a finer mesh, with the empty bands raised by HSE06's shift. Tauc's line is fitted where α is 100,000 to 400,000 per cm. The index is at 1550 nm, from that spectrum alone. The index leaves out the defects' absorption, below the Tauc gap or under 0.25 eV in r²SCAN. A nearly gapless cell's index can be a fifth from the others'.", "check_against_measurements": {"summary": "Against measurements on chalcogenide films and glasses, this method's mean error, and its root-mean-square error in a change, were: density 3% low and 4% (32 cases, and 1 with no value); Young's modulus 14% low and 20% (32 cases); index 7% high and 11% (18 cases); dielectric constant κ 4% high and 24% (8 cases, and 2 with no value); Tauc gap 22% low and 29% (27 cases). Over amorphous materials of all sorts, they were 1% high and 2% for 50 bond lengths, and 1% high and 13% for 53 coordination numbers. Between like materials the Tauc gap did no better than predicting no change. There were too few cases to judge dielectric constant κ. No formation energy or thermal conductivity was compared.", "properties": {"density": {"bar": "met", "least_change_taken_as_resolved": "10%"}, "Young's modulus": {"bar": "missed, with an error in a change of 20%, against a bar of 13% and 44% for predicting no change", "least_change_taken_as_resolved": "22%"}, "refractive index": {"bar": "missed, with an error in a change of 11%, against a bar of 3.5% and 22% for predicting no change", "least_change_taken_as_resolved": "13%"}, "mean bond length": {"bar": "missed, with an error in a change of 2.7% among films, against a bar of 2% and 22% for predicting no change", "least_change_taken_as_resolved": "4%"}, "mean coordination number": {"bar": "missed, with an error in a change of 13% (15% among films), against a bar of 10% and 69% for predicting no change", "least_change_taken_as_resolved": "17%"}}, "failed": {"Tauc gap, between like materials": "an error in a change of 29%, against a bar of 9% and 24% for predicting no change"}}, "atoms_in_the_cell": {"As": 30, "Ge": 36, "Se": 34}, "density_g_per_cm3": 4.73, "youngs_modulus_gpa": 30.746, "mean_coordination": 3.02, "mean_bond_length_angstrom": 2.455, "formation_energy_ev_per_atom": -0.054, "bulk_modulus_gpa": 21.662, "shear_modulus_gpa": 12.168, "failures": [], "structure_from_the_learned_potential": {"cubic_cell_side_angstrom": 13.831, "positions_angstrom": {"As": [[11.345, 9.499, 3.513], [7.098, 9.079, 9.785], [4.783, 12.878, 3.442], [13.816, 9.622, 3.324], [9.973, 10.102, 7.114], [2.272, 4.581, 9.042], [13.544, 2.209, 10.314], [13.44, 7.416, 2.25], [9.842, 11.241, 0.226], [13.032, 8.933, 6.848], [4.479, 12.499, 13.259], [3.641, 6.321, 10.192], [12.887, 8.342, 13.808], [1.47, 9.804, 6.598], [0.439, 9.24, 8.905], [6.449, 10.104, 5.916], [4.452, 11.495, 5.494], [2.29, 6.286, 3.977], [3.58, 9.939, 3.747], [5.47, 5.366, 11.464], [6.273, 2.547, 8.206], [4.268, 7.722, 4.614], [2.506, 2.366, 2.595], [2.051, 5.609, 6.8], [1.869, 6.732, 1.569], [5.574, 10.782, 2.417], [8.121, 11.736, 6.756], [11.126, 13.038, 1.301], [9.203, 3.548, 6.883], [7.508, 9.978, 3.674]], "Ge": [[0.476, 4.751, 1.154], [13.604, 6.569, 6.828], [0.834, 11.593, 8.379], [9.003, 3.548, 4.445], [3.717, 4.357, 3.396], [0.003, 4.725, 10.742], [10.89, 9.21, 1.094], [6.158, 0.434, 13.513], [3.101, 7.928, 6.823], [1.859, 13.602, 9.721], [3.815, 2.591, 8.687], [10.193, 3.379, 11.699], [11.5, 1.26, 5.508], [6.384, 10.82, 13.727], [0.212, 10.247, 0.948], [13.27, 12.456, 0.25], [7.888, 7.325, 8.35], [12.63, 12.975, 5.129], [11.885, 4.788, 0.433], [8.606, 12.106, 4.359], [11.57, 4.278, 6.858], [7.265, 7.281, 11.733], [3.95, 12.472, 10.79], [10.913, 11.227, 11.846], [11.012, 11.912, 3.537], [3.283, 8.934, 12.431], [4.653, 8.25, 8.786], [7.018, 0.046, 3.541], [6.877, 2.518, 3.806], [9.388, 10.014, 9.516], [9.642, 5.57, 1.392], [6.089, 1.07, 10.152], [13.727, 1.905, 12.761], [6.55, 4.664, 9.417], [1.692, 1.745, 5.023], [6.425, 3.549, 1.609]], "Se": [[1.446, 3.723, 13.056], [9.25, 7.887, 6.509], [1.077, 0.329, 0.277], [2.535, 10.175, 0.487], [5.127, 3.405, 5.161], [11.221, 1.993, 9.996], [11.129, 9.058, 10.877], [5.444, 8.488, 13.311], [7.701, 1.249, 11.849], [4.862, 2.27, 0.388], [8.792, 5.48, 9.695], [10.799, 2.316, 3.481], [13.077, 2.462, 6.828], [11.535, 2.407, 13.798], [11.665, 5.514, 11.992], [9.502, 1.184, 6.842], [3.967, 1.905, 10.997], [12.261, 5.685, 8.684], [9.004, 5.792, 3.657], [9.085, 7.75, 0.614], [2.911, 0.659, 7.634], [12.241, 5.71, 5.086], [7.849, 13.804, 1.297], [5.932, 12.647, 9.45], [5.957, 6.131, 7.516], [3.275, 10.111, 10.375], [8.211, 4.126, 0.133], [12.947, 12.4, 11.725], [0.286, 3.223, 2.962], [12.558, 12.389, 7.454], [2.038, 6.984, 11.877], [0.892, 13.385, 4.112], [5.179, 5.511, 1.911], [9.439, 12.24, 10.304]]}}, "structure_relaxed_by_dft": {"cubic_cell_side_angstrom": 13.838, "positions_angstrom": {"As": [[11.358, 9.439, 3.515], [6.997, 9.113, 9.837], [4.815, 12.788, 3.262], [0.001, 9.375, 3.251], [9.902, 10.31, 7.258], [2.081, 4.578, 8.865], [13.597, 2.178, 10.177], [13.416, 7.249, 1.984], [9.869, 11.318, 0.281], [12.918, 9.15, 6.837], [4.556, 12.507, 13.191], [3.596, 6.288, 10.041], [12.801, 8.411, 13.7], [1.408, 9.842, 6.71], [0.312, 9.427, 8.934], [6.399, 10.079, 5.853], [4.438, 11.513, 5.376], [2.213, 6.371, 3.858], [3.531, 9.93, 3.658], [5.438, 5.399, 11.408], [6.29, 2.617, 8.065], [4.182, 7.742, 4.581], [2.251, 2.703, 2.368], [1.796, 5.7, 6.72], [1.914, 6.661, 1.409], [5.61, 10.657, 2.321], [7.984, 11.82, 6.677], [11.17, 13.079, 1.4], [9.243, 3.234, 7.124], [7.531, 9.908, 3.658]], "Ge": [[0.911, 4.375, 1.101], [13.377, 6.726, 6.883], [0.821, 11.801, 8.338], [8.801, 3.651, 4.733], [3.658, 4.45, 3.325], [0.136, 4.66, 10.914], [10.784, 9.199, 1.094], [6.123, 0.543, 13.444], [3.009, 7.902, 6.798], [1.982, 13.809, 9.713], [3.759, 2.707, 8.337], [10.427, 3.33, 12.079], [11.706, 1.448, 5.326], [6.456, 10.813, 13.66], [0.202, 10.215, 0.945], [13.347, 12.471, 0.366], [7.907, 7.401, 8.375], [12.677, 13.039, 5.036], [12.155, 4.441, 0.983], [8.586, 12.108, 4.294], [11.539, 4.273, 6.986], [7.178, 7.319, 11.759], [3.978, 12.472, 10.74], [10.905, 11.278, 11.907], [11.023, 11.886, 3.587], [3.212, 8.918, 12.362], [4.625, 8.214, 8.701], [7.01, 0.052, 3.451], [6.788, 2.529, 3.884], [9.245, 10.133, 9.619], [9.694, 5.812, 2.024], [6.044, 1.138, 9.995], [0.127, 1.765, 12.596], [6.542, 4.711, 9.35], [2.362, 0.95, 4.646], [6.498, 3.607, 1.665]], "Se": [[1.697, 3.613, 12.757], [9.298, 8.084, 6.589], [1.295, 0.205, 0.166], [2.534, 10.139, 0.465], [4.89, 3.402, 5.13], [11.241, 2.08, 10.129], [10.938, 9.077, 10.967], [5.405, 8.48, 13.271], [7.571, 1.485, 11.754], [4.88, 2.387, 0.378], [8.812, 5.494, 9.585], [10.744, 2.75, 3.548], [13.112, 2.51, 6.969], [11.912, 2.113, 13.812], [12.01, 5.339, 12.409], [9.773, 0.942, 6.695], [3.83, 1.966, 10.691], [12.172, 5.77, 8.752], [8.284, 5.861, 4.139], [8.887, 7.832, 0.757], [2.904, 0.608, 7.424], [12.12, 5.691, 5.129], [7.835, 0.016, 1.188], [5.94, 12.702, 9.336], [5.98, 6.225, 7.462], [3.256, 10.188, 10.328], [8.43, 4.182, 0.499], [13.021, 12.307, 11.828], [0.812, 2.829, 4.347], [12.547, 12.526, 7.376], [1.882, 7.031, 11.57], [0.935, 12.749, 4.039], [5.17, 5.56, 1.868], [9.375, 12.352, 10.439]]}}, "run_times": ["melt and quench on a learned NEP in LAMMPS, and an anneal on PET-MAD-S 1.6, 6 runs (100 atoms): 741 to 915 s each on 4 vCPUs (AMD EPYC, Intel Xeon).", "r²SCAN+rVV10 relaxation in VASP, 6 runs (100 atoms): 233 to 1,637 s each on 16 vCPUs (AMD EPYC, Intel Xeon).", "r²SCAN response to a field in VASP, 4 runs (100 atoms): 1,227 to 3,155 s each on 16 vCPUs (AMD EPYC).", "r²SCAN+rVV10 force constants in VASP, 4 runs (100 atoms): 338 to 787 s each on 16 vCPUs (AMD EPYC, Intel Xeon).", "r²SCAN+rVV10 elastic constants in VASP, 6 runs (100 atoms): 703 to 1,088 s each on 16 vCPUs (AMD EPYC, Intel Xeon).", "HSE06 levels in VASP, 4 runs (100 atoms): 101 to 153 s each on 16 vCPUs (AMD EPYC, Intel Xeon).", "r²SCAN optical spectrum in VASP, 4 runs (100 atoms): 198 to 385 s each on 16 vCPUs (AMD EPYC)."]}